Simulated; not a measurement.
{"material": "amorphous Ge₂Nd₂O₇ on 4H-SiC", "family": "amorphous insulators on GaN and silicon carbide", "design": {"channel": "4H-SiC", "host": "Ge", "guest": "Nd", "share": 0.5, "nitrogen": 0}, "what": "one cell of amorphous Ge₂Nd₂O₇", "formula": "Nd18Ge18O63", "method": "Quenched from the melt with the learned potential PET-MAD, which also gave the vibrations, and relaxed with its cell in r²SCAN (our DFT code). The gap with vibrations is from one snapshot, so its difference from the gap at rest is noisy. A gap is at Γ. It passes over one filled level for every 20 anions, and up to as many empty ones that are spread over fewer than ten atoms. The optical permittivity is from r²SCAN in VASP.", "check_against_measurements": {"summary": "Barriers for holes were compared with 18 photoemission values from three groups, mostly of simple oxides on GaN. A change of insulator within one group's values was 0.63 eV off, against 1.03 eV for predicting no change, but among the metal oxides alone it was hardly better than predicting no change. Barriers for electrons failed the same check (1.6 eV off, no better than no change), and oxynitrides, the interface's own dipole and the other properties are unchecked.", "properties": {"barrier for holes": {"bar": "missed, with an error in a change of 0.63 eV, where 0.5 was allowed and predicting no change gives 1.03", "least_change_taken_as_resolved": "0.65 eV"}}, "failed": {"barrier for electrons": "an error in a change of 1.63 eV, against a bar of 0.50 and 1.60 for predicting no change"}}, "known_limit": "Against 12 measured cases on GaN and SiC, ten of this method's conduction edges were within about 0.8 eV, as often high as low. MgO's was about 3 eV too low, and that of an oxide of Al and Ti 1.5 eV too high. So a change in the barrier for electrons between insulators was no better than predicting none. Where our DFT code holds a lanthanide's 4f shell in the core, it uses pslibrary's PAW files with an added f projector. That projector was set by agreement with VASP, so a repeat in VASP isn't wholly independent.", "caveats": ["The learned potential treated Nd as La. DFT has Nd with its 4f shell in the core, so the edges leave out any 4f levels.", "By our own rule, a cell is partly crystallised if its cations' strongest Bragg peak is over half a perfect crystal's. Glassy ones have 0.15 to 0.4 of it, and some lie between.", "The hybrid's gaps of these glasses can miss those of real films by about 2 eV either way. Silica's is 9.9 eV against a measured 8.9 (Afanas'ev and Stesmans, 2000), and MgO's barriers on GaN are 2.3 eV for holes and 0.1 for electrons, against a measured 1.2 and 2.8 (Supardan and colleagues, 2019)."], "quench_ps": 14.4, "partly_crystallised": false, "density_g_cm3": 5.617, "optical_permittivity_zz": 3.56, "gap_ev": {"r2scan": 3.702, "hse06": 4.75, "dielectric_dependent_pbe0": 5.784, "dielectric_dependent_pbe0_with_vibrations": 5.552}, "cations": {"Ge": {"anions_around": 4.167, "median_bond_angstrom": 1.762}, "Nd": {"anions_around": 7.389, "median_bond_angstrom": 2.458}}, "largest_force_left_ev_angstrom": 0.05, "structure_from_learned_potential": {"lattice_angstrom": [[11.497, 0.0, 0.0], [0.0, 11.497, 0.0], [0.0, 0.0, 11.497]], "sites_fractional": [["Ge", 0.8701, 0.3457, 0.5318], ["Ge", 0.9983, 0.8443, 0.5521], ["Ge", 0.5709, 0.2536, 0.6988], ["Nd", 0.3016, 0.6103, 0.0071], ["Nd", 0.2845, 0.1637, 0.1048], ["O", 0.5056, 0.7585, 0.4611], ["O", 0.2961, 0.6601, 0.4182], ["Ge", 0.8052, 0.8548, 0.3752], ["O", 0.0735, 0.9753, 0.8537], ["O", 0.9023, 0.9331, 0.4666], ["O", 0.3448, 0.8001, 0.6434], ["O", 0.6212, 0.8548, 0.6721], ["O", 0.4551, 0.5794, 0.6011], ["Ge", 0.6582, 0.9883, 0.7264], ["O", 0.4016, 0.3214, 0.2243], ["O", 0.808, 0.0181, 0.7383], ["O", 0.5181, 0.1477, 0.06], ["O", 0.1111, 0.9412, 0.602], ["Nd", 0.0406, 0.4735, 0.116], ["O", 0.83, 0.89, 0.2243], ["Nd", 0.2539, 0.911, 0.7842], ["O", 0.3166, 0.0623, 0.6099], ["Ge", 0.0885, 0.5806, 0.7925], ["O", 0.948, 0.5853, 0.8512], ["Nd", 0.9476, 0.802, 0.8796], ["O", 0.4355, 0.5914, 0.8512], ["Nd", 0.9924, 0.1947, 0.3202], ["Nd", 0.1105, 0.5516, 0.454], ["O", 0.5732, 0.4119, 0.7489], ["O", 0.0705, 0.7602, 0.449], ["O", 0.5334, 0.8745, 0.0951], ["O", 0.7632, 0.7683, 0.9765], ["O", 0.3521, 0.0462, 0.9163], ["O", 0.2332, 0.518, 0.1987], ["O", 0.7256, 0.2606, 0.7346], ["Nd", 0.5356, 0.3812, 0.0291], ["Nd", 0.4881, 0.6346, 0.275], ["O", 0.8608, 0.5591, 0.0941], ["O", 0.8097, 0.7097, 0.4155], ["O", 0.5029, 0.2197, 0.8326], ["Nd", 0.5784, 0.7477, 0.8711], ["O", 0.9168, 0.2148, 0.6073], ["O", 0.6689, 0.9186, 0.3847], ["O", 0.1475, 0.7132, 0.8443], ["Ge", 0.015, 0.0889, 0.936], ["Ge", 0.384, 0.8667, 0.0805], ["Nd", 0.1788, 0.8211, 0.2779], ["O", 0.0376, 0.8039, 0.1019], ["Ge", 0.4943, 0.0945, 0.9199], ["O", 0.6776, 0.6609, 0.2006], ["O", 0.5973, 0.9885, 0.87], ["Ge", 0.4511, 0.5024, 0.7323], ["O", 0.819, 0.4684, 0.6047], ["O", 0.6537, 0.5603, 0.9688], ["O", 0.5912, 0.0968, 0.6431], ["O", 0.9389, 0.7838, 0.6748], ["O", 0.2889, 0.9326, 0.4101], ["Nd", 0.7778, 0.4688, 0.8205], ["Nd", 0.6717, 0.6485, 0.5582], ["Nd", 0.6391, 0.0192, 0.1985], ["O", 0.6641, 0.3619, 0.1997], ["O", 0.9998, 0.3657, 0.4539], ["O", 0.1535, 0.4756, 0.8972], ["O", 0.7464, 0.3195, 0.9854], ["O", 0.3648, 0.8055, 0.9401], ["Ge", 0.2094, 0.0149, 0.5091], ["Nd", 0.4931, 0.9715, 0.4876], ["Ge", 0.9603, 0.9264, 0.1475], ["O", 0.7976, 0.1473, 0.1871], ["O", 0.1003, 0.1702, 0.0257], ["O", 0.6794, 0.6307, 0.7493], ["O", 0.335, 0.7447, 0.1661], ["O", 0.4842, 0.2826, 0.5768], ["O", 0.1155, 0.531, 0.6559], ["O", 0.2736, 0.4021, 0.4222], ["O", 0.1797, 0.2446, 0.7711], ["O", 0.6095, 0.5186, 0.3974], ["O", 0.3285, 0.4113, 0.7335], ["Ge", 0.7403, 0.6442, 0.0637], ["Ge", 0.272, 0.3882, 0.2703], ["Ge", 0.3813, 0.704, 0.5348], ["Nd", 0.8031, 0.5196, 0.303], ["O", 0.4578, 0.5444, 0.1013], ["O", 0.7726, 0.3027, 0.4224], ["O", 0.2915, 0.9664, 0.1462], ["O", 0.5276, 0.1059, 0.3441], ["O", 0.1499, 0.1427, 0.4538], ["O", 0.1558, 0.2952, 0.2261], ["Ge", 0.8476, 0.1664, 0.7322], ["Ge", 0.7806, 0.2867, 0.1288], ["O", 0.9083, 0.3455, 0.1928], ["Ge", 0.2411, 0.3523, 0.852], ["O", 0.0483, 0.0025, 0.2454], ["Nd", 0.5642, 0.3082, 0.3798], ["Nd", 0.2625, 0.2699, 0.5847], ["O", 0.914, 0.9975, 0.0175], ["O", 0.3232, 0.3382, 0.9777], ["O", 0.9305, 0.19, 0.8556], ["O", 0.0037, 0.5582, 0.2869]]}, "structure_after_r2scan": {"lattice_angstrom": [[11.609, 0.167, -0.279], [0.167, 11.138, 0.231], [-0.279, 0.231, 11.243]], "sites_fractional": [["Ge", 0.8544, 0.3492, 0.5342], ["Ge", 0.0009, 0.8487, 0.5536], ["Ge", 0.5743, 0.2418, 0.699], ["Nd", 0.3047, 0.6071, 0.0139], ["Nd", 0.2857, 0.1758, 0.1165], ["O", 0.4885, 0.7595, 0.4553], ["O", 0.2709, 0.671, 0.4215], ["Ge", 0.809, 0.8399, 0.3755], ["O", 0.0852, 0.985, 0.8603], ["O", 0.8855, 0.9339, 0.4745], ["O", 0.3557, 0.7812, 0.6587], ["O", 0.6306, 0.8402, 0.6732], ["O", 0.4477, 0.5589, 0.5826], ["Ge", 0.6677, 0.9737, 0.7336], ["O", 0.3841, 0.3096, 0.2521], ["O", 0.8161, 0.0027, 0.7601], ["O", 0.5369, 0.1549, 0.0495], ["O", 0.1196, 0.9406, 0.5998], ["Nd", 0.0397, 0.4593, 0.1051], ["O", 0.8301, 0.8929, 0.2251], ["Nd", 0.2528, 0.9029, 0.7835], ["O", 0.3296, 0.0503, 0.6175], ["Ge", 0.0805, 0.5906, 0.7975], ["O", 0.9451, 0.5845, 0.8597], ["Nd", 0.9539, 0.8202, 0.8878], ["O", 0.4361, 0.5739, 0.8659], ["Nd", 0.9914, 0.1983, 0.338], ["Nd", 0.0974, 0.5602, 0.4564], ["O", 0.5677, 0.3825, 0.7853], ["O", 0.0579, 0.7717, 0.438], ["O", 0.5186, 0.8789, 0.1204], ["O", 0.7635, 0.7768, 0.9472], ["O", 0.3611, 0.0253, 0.9451], ["O", 0.2251, 0.5116, 0.181], ["O", 0.7262, 0.2492, 0.7409], ["Nd", 0.5403, 0.3943, 0.016], ["Nd", 0.517, 0.682, 0.2515], ["O", 0.8585, 0.5455, 0.0794], ["O", 0.8233, 0.6892, 0.4241], ["O", 0.4695, 0.1801, 0.7927], ["Nd", 0.5603, 0.7409, 0.8584], ["O", 0.9004, 0.2, 0.5924], ["O", 0.6616, 0.8794, 0.3781], ["O", 0.1436, 0.721, 0.8582], ["Ge", 0.0296, 0.1057, 0.9358], ["Ge", 0.3724, 0.8838, 0.0702], ["Nd", 0.1828, 0.8241, 0.2762], ["O", 0.0328, 0.816, 0.1072], ["Ge", 0.4949, 0.0865, 0.9192], ["O", 0.702, 0.6796, 0.1878], ["O", 0.5943, 0.9724, 0.8707], ["Ge", 0.4725, 0.5062, 0.7337], ["O", 0.7994, 0.4633, 0.6182], ["O", 0.654, 0.5703, 0.9615], ["O", 0.6079, 0.0864, 0.6348], ["O", 0.9574, 0.7867, 0.685], ["O", 0.2949, 0.9413, 0.4075], ["Nd", 0.7729, 0.4621, 0.8263], ["Nd", 0.6593, 0.647, 0.5407], ["Nd", 0.6404, 0.0205, 0.2056], ["O", 0.6634, 0.3595, 0.1906], ["O", 0.9745, 0.3875, 0.4554], ["O", 0.1617, 0.4785, 0.9013], ["O", 0.7471, 0.3158, 0.9796], ["O", 0.3723, 0.7991, 0.9359], ["Ge", 0.2184, 0.0181, 0.5103], ["Nd", 0.4984, 0.9698, 0.4866], ["Ge", 0.957, 0.942, 0.1552], ["O", 0.8013, 0.1369, 0.1958], ["O", 0.1094, 0.1992, 0.0203], ["O", 0.6175, 0.5945, 0.7309], ["O", 0.3292, 0.7503, 0.1597], ["O", 0.498, 0.2904, 0.5675], ["O", 0.1047, 0.5476, 0.6586], ["O", 0.2491, 0.4111, 0.4341], ["O", 0.1928, 0.2487, 0.7675], ["O", 0.6139, 0.5343, 0.3821], ["O", 0.3383, 0.4198, 0.7299], ["Ge", 0.7521, 0.654, 0.0482], ["Ge", 0.2575, 0.39, 0.2825], ["Ge", 0.3729, 0.6968, 0.5333], ["Nd", 0.8148, 0.5143, 0.2922], ["O", 0.4674, 0.5437, 0.1204], ["O", 0.7624, 0.316, 0.4142], ["O", 0.2755, 0.9734, 0.1468], ["O", 0.5422, 0.1088, 0.347], ["O", 0.1579, 0.1575, 0.4655], ["O", 0.147, 0.2917, 0.234], ["Ge", 0.8493, 0.1556, 0.7296], ["Ge", 0.7802, 0.2799, 0.129], ["O", 0.9079, 0.3383, 0.1933], ["Ge", 0.2541, 0.3601, 0.8469], ["O", 0.0455, 0.0106, 0.2603], ["Nd", 0.5628, 0.3257, 0.37], ["Nd", 0.2908, 0.2685, 0.5941], ["O", 0.9233, 0.0206, 0.0159], ["O", 0.3404, 0.3328, 0.9779], ["O", 0.9415, 0.2047, 0.841], ["O", 0.0077, 0.5562, 0.2725]]}, "run_times": ["r²SCAN and HSE06 on the channel's crystal in our DFT code (8 atoms): 8 s on 16 vCPUs (Intel Xeon).", "melt, quench and vibrations of the glass with PET-MAD, 6 runs (99 atoms): 1,148 to 1,833 s each on 4 vCPUs (AMD EPYC, Intel Xeon).", "r²SCAN relaxation of the glass in our DFT code, 6 runs (99 atoms): 255 to 538 s each on 16 vCPUs (AMD EPYC).", "levels of the glass in our DFT code, once with HSE06 and twice with dielectric-dependent PBE0, 6 runs (99 atoms): 263 to 742 s each on 16 vCPUs (AMD EPYC, Intel Xeon).", "melt and quench of the insulator on the channel with PET-MAD, 10 runs (279 atoms): 1,009 to 1,935 s each on 16 vCPUs (AMD EPYC).", "r²SCAN relaxation of the stack in our DFT code, 10 runs (375 atoms): 256 to 653 s each on 16 vCPUs (AMD EPYC, Intel Xeon)."]}